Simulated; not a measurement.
{"formula": "Rb2LiVSe4", "space_group": "Fddd", "property": "Bader charges", "method": {"name": "r²SCAN+rVV10, with Bader's analysis of the density", "program": "our DFT code", "known_error": "In our tests on over 100 crystals, our DFT code's and VASP's mean charges of an element differed by 0.01 e in the median, and by about 0.3 e at most, in perchlorates, where our DFT code's match a calculation with all the electrons."}, "notes": ["A Bader charge is not an oxidation state: in a salt it's usually smaller, and in an alloy it also counts how the atoms share the space.", "Our own script averages the atoms' charges, and gives any maximum of the density on a bond between two like atoms of a non-metal or metalloid to those atoms.", "The remaining notes are on the crystal's structure and ground state.", "The gap in r²SCAN+rVV10 is typically 20 to 30% too narrow, by our tests."], "values": {"mean_charges_e": {"Rb": 0.82, "Li": 0.87, "V": 1.43, "Se": -0.98}, "mean_basin_volumes_Å3": {"Rb": 29.0, "Li": 3.6, "V": 10.7, "Se": 41.9}}, "structure": {"origin_choice": 2, "cell": {"a": 6.037, "b": 13.368, "c": 23.784}, "sites": [["Rb", "16g", 0.125, 0.125, 0.4453], ["Li", "8a", 0.125, 0.125, 0.125], ["V", "8b", 0.125, 0.125, 0.625], ["Se", "32h", 0.0945, 0.277, 0.9302]], "relaxed_in": "r²SCAN+rVV10", "starting_structure": "a calculated one, made by putting other elements into a structure from the Materials Project or the Crystallography Open Database and relaxing it with the learned potential PET-OMat"}, "ground_state": {"method": "r²SCAN+rVV10", "program": "our DFT code", "energy_above_hull_meV_per_atom": 0, "magnetic_order": "none"}, "run_times": {"this_property": ["Our DFT code, r²SCAN+rVV10 single point with Bader charges (16 atoms, 96 k-points): 13 s on 16 vCPUs (AMD EPYC)."]}}